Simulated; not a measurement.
{"material": "amorphous In₈₂Zn₁₈ oxide", "family": "amorphous oxide semiconductors", "design": {"base": "In", "second": "Zn", "second_percent": 18, "third": null, "third_percent": 0, "fourth": null, "fourth_percent": 0}, "nominal_atomic_percent": {"In": 34.02, "O": 58.51, "Zn": 7.47}, "method": "One cell of this glass, which learned potentials quenched from the melt and DFT then relaxed. One cell's values scatter about the glass's. Springs kept the hot anions from pairing. So fast a quench leaves more disorder than a real glass has, and the composition may really crystallise or unmix. VASP then calculated the cells in r²SCAN+rVV10 at one k-point, without spin. A cell counts as relaxed if no force is over 0.15 eV/Å. A learned potential proposes how the ions follow a strain or a field, and directions in which it slides are pinned. That can leave one cell's modulus a fifth too high. The moduli are Voigt's averages, an upper bound. Neighbours are counted within 1.32 times the cation's usual distance to its three nearest anions, and their means are over the cations. The mean bond length averages each kind of bond's median. The formation energy is from the elements' crystals and molecules, whose runs had their own cutoff and k-meshes, with no correction. The electrons' responses are plain r²SCAN's. The spectrum is of independent electrons on a finer mesh, with the empty bands raised by HSE06's shift. Tauc's line is fitted where α is 30,000 to 200,000 per cm, and no gap is given where it ends well below the cells' lowest transitions. The index is at 633 nm, from ε∞ in a finite field, with that spectrum's dispersion.", "check_against_measurements": {"summary": "Against measurements on dense films and bulk glasses of oxides and oxynitrides, this method's mean error, and its root-mean-square error in a change, were: density 1% low and 5% (45 cases); Young's modulus 18% low and 21% (29 cases); index 1% high and 3% (34 cases); dielectric constant κ 3% low and 37% (76 cases); Tauc gap 13% low and 23% (31 cases, and 1 with no value). Over amorphous materials of all sorts, they were 1% high and 2% for 50 bond lengths, and 1% high and 13% for 53 coordination numbers. No formation energy or thermal conductivity was compared.", "properties": {"density": {"bar": "met", "least_change_taken_as_resolved": "12%"}, "Young's modulus": {"bar": "missed, with an error in a change of 21% (23% among films), against a bar of 11% and 64% for predicting no change", "least_change_taken_as_resolved": "26%"}, "refractive index": {"bar": "missed, with an error in a change of 4.1% among films, against a bar of 3.5% and 19% for predicting no change", "least_change_taken_as_resolved": "7%"}, "dielectric constant κ": {"bar": "missed, with an error in a change of 37% (45% among films), against a bar of 15% and 90% for predicting no change", "least_change_taken_as_resolved": "57%"}, "mean bond length": {"bar": "missed, with an error in a change of 2.7% among films, against a bar of 2% and 22% for predicting no change", "least_change_taken_as_resolved": "4%"}, "mean coordination number": {"bar": "missed, with an error in a change of 13% (15% among films), against a bar of 10% and 69% for predicting no change", "least_change_taken_as_resolved": "17%"}}}, "atoms_in_the_cell": {"In": 34, "O": 58, "Zn": 7}, "density_g_per_cm3": 6.645, "youngs_modulus_gpa": 101.888, "mean_coordination": 5.317, "mean_bond_length_angstrom": 2.137, "formation_energy_ev_per_atom": -1.72, "bulk_modulus_gpa": 104.134, "shear_modulus_gpa": 38.105, "failures": [], "structure_from_the_learned_potential": {"cubic_cell_side_angstrom": 10.992, "positions_angstrom": {"In": [[0.193, 4.509, 0.658], [8.265, 2.973, 2.086], [7.823, 0.167, 7.806], [2.694, 8.146, 5.063], [2.844, 5.011, 3.22], [7.783, 5.218, 10.22], [0.787, 7.943, 2.061], [2.643, 10.403, 7.215], [6.105, 6.798, 4.574], [5.669, 4.651, 1.655], [8.409, 7.014, 1.794], [9.814, 10.937, 1.676], [5.221, 7.351, 7.797], [2.31, 2.247, 8.758], [9.578, 2.254, 9.793], [5.664, 2.335, 10.014], [6.816, 4.399, 7.444], [3.141, 4.85, 6.582], [2.181, 2.071, 1.305], [7.865, 9.463, 10.318], [4.616, 10.459, 10.324], [2.038, 7.772, 9.814], [3.882, 8.607, 2.208], [8.447, 7.375, 7.478], [8.884, 9.177, 4.619], [5.447, 9.794, 5.59], [2.729, 1.589, 4.854], [7.581, 1.147, 4.797], [5.148, 1.258, 2.079], [10.721, 1.483, 6.612], [0.506, 10.61, 10.12], [10.726, 4.9, 7.775], [5.167, 7.307, 10.773], [3.236, 4.753, 10.298]], "O": [[4.153, 3.35, 8.914], [8.705, 1.112, 2.929], [1.893, 1.442, 6.813], [4.654, 8.279, 4.194], [2.369, 6.102, 5.085], [10.605, 6.954, 8.393], [0.621, 1.292, 4.446], [6.92, 6.283, 8.54], [10.4, 9.404, 3.12], [3.712, 6.648, 9.144], [3.242, 0.273, 8.981], [5.479, 5.28, 10.683], [1.187, 3.766, 2.511], [7.75, 5.028, 1.367], [1.778, 4.359, 8.003], [8.988, 1.859, 7.86], [9.19, 0.105, 5.805], [9.881, 2.796, 0.775], [8.624, 9.319, 8.39], [6.346, 0.461, 6.453], [9.402, 0.091, 10.558], [9.314, 3.943, 3.57], [10.701, 3.533, 6.047], [3.872, 8.633, 6.867], [7.927, 7.386, 3.749], [4.12, 1.397, 0.215], [5.152, 5.521, 6.52], [2.612, 6.844, 2.214], [0.851, 0.399, 1.056], [7.259, 3.434, 9.241], [8.405, 7.224, 10.636], [1.469, 5.929, 10.622], [6.627, 8.011, 6.289], [0.422, 8.635, 0.076], [3.498, 3.53, 4.975], [6.549, 0.396, 9.672], [1.224, 9.445, 5.858], [6.426, 2.686, 1.011], [1.269, 9.316, 8.587], [5.26, 5.17, 3.625], [6.176, 2.131, 3.607], [3.662, 10.821, 5.374], [2.1, 9.195, 3.231], [0.366, 1.35, 8.925], [3.245, 1.376, 2.885], [1.703, 3.196, 10.628], [9.744, 7.988, 5.992], [3.665, 4.113, 1.437], [3.494, 8.72, 0.074], [8.302, 9.283, 1.359], [5.875, 8.794, 9.542], [7.023, 10.078, 4.132], [10.426, 6.417, 1.478], [5.21, 10.235, 1.557], [7.129, 3.29, 5.735], [8.739, 5.306, 6.909], [5.841, 7.509, 1.735], [9.864, 4.507, 9.716]], "Zn": [[5.465, 3.523, 4.727], [8.907, 4.241, 5.343], [10.973, 3.057, 3.885], [0.819, 10.404, 4.109], [6.687, 9.307, 2.397], [0.073, 8.563, 7.214], [10.342, 7.099, 10.34]]}}, "structure_relaxed_by_dft": {"cubic_cell_side_angstrom": 10.974, "positions_angstrom": {"In": [[0.194, 4.498, 0.661], [8.238, 2.976, 2.094], [7.816, 0.167, 7.787], [2.687, 8.13, 5.034], [2.834, 4.986, 3.243], [7.778, 5.21, 10.206], [0.786, 7.931, 2.054], [2.639, 10.379, 7.201], [6.081, 6.765, 4.601], [5.644, 4.647, 1.649], [8.397, 7.007, 1.795], [9.792, 10.919, 1.687], [5.222, 7.352, 7.776], [2.302, 2.231, 8.744], [9.541, 2.25, 9.777], [5.651, 2.328, 9.984], [6.815, 4.38, 7.434], [3.166, 4.846, 6.611], [2.177, 2.067, 1.314], [7.842, 9.455, 10.313], [4.602, 10.429, 10.314], [2.017, 7.744, 9.765], [3.875, 8.575, 2.194], [8.44, 7.366, 7.481], [8.868, 9.164, 4.623], [5.441, 9.788, 5.577], [2.721, 1.594, 4.854], [7.578, 1.162, 4.796], [5.15, 1.251, 2.068], [10.704, 1.476, 6.592], [0.503, 10.591, 10.111], [10.715, 4.886, 7.757], [5.143, 7.275, 10.729], [3.225, 4.732, 10.268]], "O": [[4.158, 3.34, 8.852], [8.758, 1.147, 2.975], [1.885, 1.432, 6.805], [4.658, 8.266, 4.183], [2.386, 6.089, 5.109], [10.625, 6.94, 8.383], [0.62, 1.292, 4.433], [6.903, 6.27, 8.535], [10.379, 9.371, 3.116], [3.685, 6.617, 9.078], [3.229, 0.263, 8.976], [5.442, 5.248, 10.646], [1.182, 3.756, 2.511], [7.724, 5.029, 1.363], [1.778, 4.347, 8.007], [8.972, 1.867, 7.83], [9.179, 0.09, 5.806], [9.854, 2.796, 0.777], [8.61, 9.3, 8.384], [6.328, 0.483, 6.446], [9.378, 0.097, 10.547], [9.293, 3.989, 3.541], [10.682, 3.527, 6.028], [3.864, 8.617, 6.851], [7.867, 7.409, 3.73], [4.108, 1.392, 0.208], [5.174, 5.526, 6.49], [2.596, 6.823, 2.258], [0.843, 0.404, 1.066], [7.264, 3.418, 9.233], [8.383, 7.226, 10.617], [1.48, 5.922, 10.628], [6.633, 8.021, 6.284], [0.425, 8.626, 0.076], [3.494, 3.529, 4.988], [6.538, 0.387, 9.647], [1.224, 9.432, 5.833], [6.424, 2.678, 0.989], [1.266, 9.308, 8.566], [5.245, 5.158, 3.619], [6.207, 2.156, 3.565], [3.667, 10.819, 5.371], [2.11, 9.2, 3.208], [0.353, 1.345, 8.918], [3.263, 1.393, 2.893], [1.705, 3.184, 10.607], [9.727, 7.952, 5.975], [3.645, 4.102, 1.444], [3.473, 8.679, 0.059], [8.277, 9.28, 1.37], [5.859, 8.776, 9.518], [7.012, 10.093, 4.127], [10.404, 6.406, 1.472], [5.205, 10.202, 1.544], [7.129, 3.277, 5.72], [8.724, 5.303, 6.908], [5.809, 7.464, 1.711], [9.854, 4.516, 9.705]], "Zn": [[5.456, 3.508, 4.718], [8.898, 4.261, 5.324], [10.929, 3.047, 3.868], [0.817, 10.39, 4.086], [6.666, 9.251, 2.426], [0.085, 8.538, 7.188], [10.326, 7.072, 10.333]]}}, "run_times": ["melt and quench on the learned potential PET-MAD-S 1.6 (with VASP's single points, to correct its pressure), 6 runs (99 to 101 atoms): 2,306 to 6,043 s each on 16 vCPUs (AMD EPYC, Intel Xeon).", "r²SCAN+rVV10 relaxation in VASP, 6 runs (99 to 101 atoms): 840 to 9,926 s each on 16 vCPUs (AMD EPYC, Intel Xeon).", "r²SCAN response to a field in VASP, 4 runs (99 to 101 atoms): 1,650 to 4,363 s each on 16 vCPUs (AMD EPYC, Intel Xeon).", "r²SCAN+rVV10 force constants in VASP, 4 runs (99 to 101 atoms): 1,445 to 3,856 s each on 16 vCPUs (AMD EPYC, Intel Xeon).", "r²SCAN+rVV10 elastic constants in VASP, 6 runs (99 to 101 atoms): 2,291 to 9,683 s each on 16 vCPUs (AMD EPYC, Intel Xeon).", "HSE06 levels in VASP, 4 runs (99 to 101 atoms): 253 to 373 s each on 16 vCPUs (AMD EPYC, Intel Xeon).", "r²SCAN optical spectrum in VASP, 4 runs (99 to 101 atoms): 1,315 to 2,396 s each on 16 vCPUs (AMD EPYC, Intel Xeon)."]}